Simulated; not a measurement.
{"material": "amorphous SiO₂/largely crystalline HfO₂ with an oxide layer of Li, at 3.6×10¹⁴ cations/cm²", "family": "thinner and thicker dipole layers between amorphous silica and largely crystalline hafnia", "design": {"dopant": "Li", "codopant": null, "share": 50, "cations": 4}, "added_cations_1e14_per_cm2": {"Li": 3.63}, "method": "Learned potentials made this structure. NEP89 quenched the two films, and PET-MAD relaxed them, and then, with every mass set to 25 u, melted the middle of the stack at 5000 K, held it at 3200 K for 4.5 ps, cooled it to 1400 K in 9 ps and then to 100 K, and relaxed it. r²SCAN at 500 eV (PAW, Γ point, dipole correction) then relaxed it for up to 12 steps, towards 0.12 eV/Å. Atoms tagged 0 stayed where the potentials put them, and those tagged 2 moved as one body. The undoped stacks' and crystalline oxides' values were calculated beforehand in the DFT code, with the same PAW files. A threshold shift is the vacuum step of a blank, which is the same stack with a layer of HfO₂, less this stack's. The blank's layer has as many cations as this one. What HSE06 adds to the blank is taken from a blank with eight. No cell was tested for whether bonds still join the silica to the hafnia.", "check_against_measurements": "At this dose the method failed its check. With La, Al and Y, mean shifts from the blank were 0.165 V off, where predicting no shift gives 0.166, though the three came out in the measured order. From the stack with no layer, which wasn't the check's zero, they were 0.05 V off. The measured values were interpolated or scaled from other doses, and the other elements and quantities are unchecked at this one. No measured shift was compared for Li.", "limits": "There is no silicon channel, gate metal or fixed charge, and the layer was put at the interface by hand. The potentials have no explicit long-range electrostatics. PET-MAD's energies favour large dipoles more than r²SCAN's do, so it probably exaggerates differences between layers. The slab's free faces can set its gap. The melt's height is fixed by an assumed volume for each oxide, which the added thickness mostly repeats.", "note": "This is one small glass. Its step scatters from glass to glass by 0.6 to 1.2 V, depending on the layer, so only the mean of many is a prediction. A state's shares are as the DFT code divides it among the atoms, and another division would give other shares.", "zero_of_the_shifts": "The blank only adds HfO₂ to HfO₂, which should shift nothing, yet its vacuum step lies 0.21 ± 0.05 V from that of the stack with no layer, for an unknown cause. So the zero of these shifts is unsure by about that much, and those from the blank were mostly more negative than the measured ones.", "threshold_shift_of_all_cells_V": {"mean": -0.721, "standard_error": 0.085, "cells": 127, "mean_from_the_stack_with_no_layer": -0.509}, "r2SCAN": {"vacuum_step_hafnia_less_silica_eV": -0.55, "slab_gap_eV": 3.908, "highest_filled_state_shares": {"Si": 0.04, "O": 0.93, "Hf": 0.02, "Li": 0.02}, "lowest_empty_state_shares": {"Si": 0.0, "O": 0.39, "Hf": 0.61, "Li": 0.0}, "threshold_shift_V": -1.257, "largest_force_left_eV_per_angstrom": 0.063, "dopants": {"Li": {"effective_coordination_number": 3.12, "oxygen_bond_angstrom": 1.906, "share_of_its_oxygens_on_Si": 0.58, "share_of_its_oxygens_on_Hf": 0.5}}, "Si_O_Si_bridges": 45, "oxygens_on_one_Si": 6, "O_O_bonds": 0}, "structure_from_the_learned_potentials": {"cell_angstrom": [10.5, 10.5, 27.0], "elements": "Si O O Si O O Si O O O O O O O O O O O Si Si O Si O O O O Si Si O O Si O O Si Si O Si O Si Si O O O O Si Si O O O O O O O Si Si O O O Si Si Si O O Si O O O Si O O O Si O Hf Hf O Hf O O O Hf O O Hf O O O O O O Hf Hf Hf O O O O Hf O Hf Hf O O Hf Hf O O Hf O Hf Hf O Hf O Hf O Hf O O O O O Hf O O Hf O O O Hf O O O O O O O O O O O Hf O Hf Li Li O Li Li O", "tags": "110110010111001001101111011001000100010100000111100100100011011010001010111222122112212221121211222211121221122221121111221122121121211221221112111111", "positions_angstrom": [[5.421, 9.342, 11.008], [2.953, 6.568, 9.94], [6.627, 9.704, 5.478], [9.438, 1.364, 10.983], [8.858, 6.17, 11.849], [6.718, 4.893, 7.672], [4.509, 2.993, 8.385], [5.888, 2.902, 9.2], [7.6, 8.615, 7.77], [0.042, 0.796, 12.068], [6.202, 6.025, 12.185], [6.708, 9.414, 10.058], [5.556, 5.339, 5.334], [1.045, 4.351, 5.995], [4.188, 9.89, 10.015], [8.348, 3.036, 8.335], [1.243, 9.675, 5.609], [7.466, 4.519, 10.346], [2.211, 5.729, 11.233], [0.204, 8.68, 6.385], [4.666, 7.985, 11.487], [6.982, 0.814, 12.838], [2.742, 0.625, 12.451], [1.012, 6.535, 11.958], [4.457, 6.346, 7.454], [7.948, 1.255, 11.58], [4.745, 6.67, 12.526], [7.862, 9.688, 6.555], [9.864, 2.401, 6.298], [1.606, 4.362, 10.642], [4.021, 10.445, 8.494], [7.293, 3.114, 5.887], [2.915, 6.08, 5.361], [0.923, 3.071, 9.96], [3.371, 5.82, 8.517], [4.822, 3.277, 6.805], [7.117, 3.914, 8.915], [9.69, 0.462, 9.611], [1.555, 5.878, 6.251], [7.46, 5.923, 11.142], [3.652, 4.265, 8.934], [3.831, 10.454, 5.374], [1.917, 5.953, 7.832], [3.85, 1.557, 8.584], [6.113, 4.17, 6.333], [1.541, 0.571, 11.427], [7.187, 6.944, 9.89], [0.015, 5.325, 16.05], [5.933, 10.054, 12.37], [1.891, 1.73, 6.227], [5.171, 9.845, 7.513], [1.777, 1.753, 10.34], [8.015, 0.734, 7.043], [0.844, 2.901, 6.731], [10.145, 6.009, 12.88], [9.223, 9.119, 5.877], [2.683, 10.059, 7.659], [0.941, 3.118, 8.345], [10.424, 9.507, 9.481], [7.728, 8.361, 9.371], [2.395, 0.167, 6.172], [3.533, 5.621, 12.182], [9.822, 7.081, 14.075], [8.362, 2.306, 6.864], [1.274, 9.646, 10.47], [4.749, 7.971, 5.455], [0.517, 7.113, 5.993], [4.431, 6.442, 5.84], [9.248, 8.487, 9.943], [0.293, 8.938, 7.992], [9.928, 2.86, 10.573], [5.069, 9.499, 5.914], [9.995, 9.172, 16.03], [6.341, 2.033, 17.406], [8.946, 0.524, 15.722], [3.735, 9.046, 19.846], [4.852, 7.298, 20.135], [6.217, 0.295, 21.607], [2.629, 8.357, 16.703], [3.733, 5.551, 19.846], [4.85, 0.296, 20.132], [2.33, 3.533, 17.522], [10.388, 4.532, 13.378], [7.516, 9.04, 21.236], [3.735, 2.049, 19.844], [0.152, 7.233, 17.831], [8.985, 5.544, 19.847], [6.261, 2.041, 19.649], [8.66, 0.29, 21.658], [7.603, 3.819, 17.814], [9.399, 7.064, 16.007], [2.267, 9.045, 21.24], [1.256, 5.358, 17.562], [3.411, 3.798, 21.659], [5.28, 5.45, 15.99], [5.086, 3.775, 18.009], [8.66, 3.789, 21.656], [4.85, 3.799, 20.132], [8.665, 7.292, 21.664], [7.512, 2.04, 21.233], [3.998, 1.54, 13.913], [5.022, 2.229, 15.922], [2.911, 3.093, 14.657], [2.264, 2.047, 21.235], [4.159, 7.276, 16.032], [0.968, 3.797, 21.608], [8.987, 9.04, 19.846], [1.024, 9.215, 17.457], [7.774, 7.464, 17.393], [10.104, 7.292, 20.138], [10.1, 3.792, 20.133], [1.016, 9.035, 19.655], [7.515, 5.541, 21.236], [10.254, 0.37, 18.043], [6.473, 9.052, 17.577], [3.416, 7.299, 21.666], [1.056, 1.929, 17.55], [5.135, 7.236, 17.982], [8.017, 5.498, 15.912], [5.213, 0.284, 18.02], [6.263, 9.038, 19.651], [6.223, 7.292, 21.609], [3.902, 3.91, 16.262], [2.784, 5.728, 16.357], [6.218, 3.795, 21.607], [2.264, 5.547, 21.239], [2.185, 0.402, 17.223], [1.011, 2.041, 19.651], [7.807, 2.262, 15.874], [9.014, 3.8, 16.372], [6.262, 5.542, 19.651], [3.944, 10.423, 14.782], [1.013, 5.541, 19.653], [10.309, 3.767, 18.022], [10.368, 2.09, 15.863], [3.411, 0.298, 21.657], [8.984, 2.039, 19.843], [7.942, 0.244, 14.019], [0.973, 7.292, 21.614], [0.969, 0.297, 21.608], [7.624, 0.147, 17.152], [6.602, 5.611, 17.489], [5.59, 8.72, 15.899], [10.101, 0.291, 20.133], [5.146, 9.201, 14.148], [1.107, 3.539, 14.206], [5.867, 1.9, 13.2], [2.827, 8.448, 10.547], [3.855, 10.394, 16.605], [4.488, 7.276, 13.98]]}, "structure_after_r2SCAN": {"cell_angstrom": [10.5, 10.5, 27.0], "elements": "Si O O Si O O Si O O O O O O O O O O O Si Si O Si O O O O Si Si O O Si O O Si Si O Si O Si Si O O O O Si Si O O O O O O O Si Si O O O Si Si Si O O Si O O O Si O O O Si O Hf Hf O Hf O O O Hf O O Hf O O O O O O Hf Hf Hf O O O O Hf O Hf Hf O O Hf Hf O O Hf O Hf Hf O Hf O Hf O Hf O O O O O Hf O O Hf O O O Hf O O O O O O O O O O O Hf O Hf Li Li O Li Li O", "tags": "110110010111001001101111011001000100010100000111100100100011011010001010111222122112212221121211222211121221122221121111221122121121211221221112111111", "positions_angstrom": [[5.439, 9.307, 10.959], [2.976, 6.581, 9.918], [6.627, 9.704, 5.478], [9.475, 1.352, 10.944], [8.981, 6.133, 11.734], [6.718, 4.893, 7.672], [4.509, 2.993, 8.385], [5.887, 2.906, 9.198], [7.6, 8.615, 7.77], [0.07, 0.775, 12.034], [6.312, 6.015, 12.176], [6.712, 9.407, 10.004], [5.556, 5.339, 5.334], [1.045, 4.351, 5.995], [4.188, 9.867, 10.002], [8.348, 3.036, 8.335], [1.243, 9.675, 5.609], [7.492, 4.497, 10.339], [2.283, 5.698, 11.196], [0.204, 8.68, 6.385], [4.732, 7.914, 11.388], [7.047, 0.739, 12.766], [2.801, 0.54, 12.38], [1.126, 6.552, 11.92], [4.457, 6.346, 7.454], [7.979, 1.198, 11.492], [4.825, 6.611, 12.433], [7.862, 9.688, 6.555], [9.864, 2.401, 6.298], [1.634, 4.361, 10.604], [4.021, 10.445, 8.494], [7.293, 3.114, 5.887], [2.915, 6.08, 5.361], [0.941, 3.064, 9.956], [3.371, 5.82, 8.517], [4.822, 3.277, 6.805], [7.117, 3.914, 8.915], [9.741, 0.478, 9.557], [1.555, 5.878, 6.251], [7.546, 5.907, 11.11], [3.652, 4.265, 8.934], [3.831, 10.454, 5.374], [1.917, 5.953, 7.832], [3.85, 1.557, 8.584], [6.113, 4.17, 6.333], [1.571, 0.546, 11.4], [7.241, 6.926, 9.866], [0.122, 5.22, 15.872], [5.976, 9.985, 12.323], [1.891, 1.73, 6.227], [5.171, 9.845, 7.513], [1.801, 1.752, 10.337], [8.015, 0.734, 7.043], [0.844, 2.901, 6.731], [10.252, 5.969, 12.781], [9.223, 9.119, 5.877], [2.683, 10.059, 7.659], [0.941, 3.118, 8.345], [10.441, 9.51, 9.472], [7.752, 8.356, 9.361], [2.395, 0.167, 6.172], [3.65, 5.525, 12.069], [9.902, 7.039, 13.952], [8.362, 2.306, 6.864], [1.294, 9.634, 10.441], [4.749, 7.971, 5.455], [0.517, 7.113, 5.993], [4.431, 6.442, 5.84], [9.258, 8.512, 9.951], [0.293, 8.938, 7.992], [9.948, 2.857, 10.564], [5.069, 9.499, 5.914], [10.111, 9.06, 15.865], [6.454, 1.909, 17.216], [9.093, 0.418, 15.581], [3.867, 8.932, 19.654], [4.984, 7.183, 19.943], [6.35, 0.18, 21.416], [2.758, 8.27, 16.581], [3.866, 5.437, 19.655], [4.982, 0.182, 19.941], [2.447, 3.433, 17.359], [10.516, 4.484, 13.227], [7.648, 8.926, 21.044], [3.867, 1.934, 19.653], [0.272, 7.124, 17.654], [9.118, 5.429, 19.655], [6.394, 1.926, 19.457], [8.792, 0.176, 21.466], [7.72, 3.705, 17.629], [9.499, 6.96, 15.879], [2.399, 8.93, 21.048], [1.359, 5.242, 17.381], [3.543, 3.684, 21.467], [5.391, 5.35, 15.796], [5.214, 3.678, 17.819], [8.792, 3.674, 21.465], [4.982, 3.685, 19.941], [8.797, 7.178, 21.472], [7.644, 1.925, 21.042], [4.099, 1.452, 13.828], [5.128, 2.138, 15.746], [2.988, 3.005, 14.521], [2.397, 1.932, 21.043], [4.262, 7.176, 15.902], [1.101, 3.683, 21.417], [9.119, 8.926, 19.654], [1.133, 9.119, 17.286], [7.893, 7.349, 17.24], [10.236, 7.178, 19.946], [10.232, 3.677, 19.942], [1.148, 8.921, 19.464], [7.647, 5.427, 21.044], [10.356, 0.284, 17.832], [6.601, 8.945, 17.397], [3.548, 7.185, 21.474], [1.18, 1.834, 17.358], [5.255, 7.12, 17.802], [8.123, 5.389, 15.74], [5.331, 0.168, 17.824], [6.395, 8.924, 19.46], [6.355, 7.178, 21.417], [4.01, 3.822, 16.099], [2.893, 5.634, 16.203], [6.351, 3.681, 21.415], [2.396, 5.433, 21.047], [2.296, 0.298, 17.066], [1.144, 1.926, 19.459], [7.928, 2.138, 15.711], [9.116, 3.692, 16.188], [6.395, 5.428, 19.459], [4.04, 10.327, 14.672], [1.145, 5.426, 19.461], [10.423, 3.652, 17.83], [10.497, 1.996, 15.66], [3.543, 0.184, 21.466], [9.116, 1.925, 19.651], [8.03, 0.132, 13.899], [1.105, 7.177, 21.422], [1.101, 0.182, 21.416], [7.75, 0.031, 16.985], [6.71, 5.488, 17.3], [5.728, 8.594, 15.723], [10.233, 0.177, 19.942], [5.224, 9.115, 14.032], [1.184, 3.438, 14.089], [5.951, 1.85, 13.089], [2.823, 8.428, 10.596], [3.945, 10.235, 16.483], [4.5, 7.23, 13.856]]}, "run_times": ["melt and quench of 2 cells with the learned potential PET-MAD, 64 runs (150 atoms): 2,123 to 4,184 s each on 4 vCPUs (AMD EPYC, Intel Xeon).", "r²SCAN relaxation, 127 runs (150 atoms): 63 to 584 s each on 16 vCPUs (AMD EPYC, Intel Xeon).", "HSE06 single point, 4 runs (150 atoms): 293 to 664 s each on 16 vCPUs (AMD EPYC)."]}